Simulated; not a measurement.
{"formula": "CaAu2Si", "space_group": "Cmcm", "property": "Bader charges", "method": {"name": "r²SCAN, with Bader's analysis of the density", "program": "our DFT code", "known_error": "In our tests on over 100 crystals, our DFT code's and VASP's mean charges of an element differed by 0.01 e in the median, and by about 0.3 e at most, in perchlorates, where our DFT code's match a calculation with all the electrons."}, "notes": ["A Bader charge is not an oxidation state: in a salt it's usually smaller, and in an alloy it also counts how the atoms share the space.", "Our own script averages the atoms' charges, and gives any maximum of the density on a bond between two like atoms of a non-metal or metalloid to those atoms.", "Electrons between the atoms, as in an electride, count as an atom's unless the density has a maximum there.", "The values leave out spin–orbit coupling."], "caution": "The crystal's structure or ground state is in some doubt; see the notes after the results.", "values": {"mean_charges_e": {"Ca": 1.43, "Au": -0.88, "Si": 0.34}, "mean_basin_volumes_Å3": {"Ca": 13.1, "Au": 24.6, "Si": 15.1}}, "structure": {"cell": {"a": 4.194, "b": 10.375, "c": 7.105}, "sites": [["Ca", "4c", 0, 0.0541, 0.25], ["Au", "8f", 0, 0.356, 0.051], ["Si", "4c", 0, 0.7681, 0.25]], "relaxed_in": "r²SCAN", "starting_structure": "a calculated one from the Alexandria database"}, "ground_state": {"method": "r²SCAN", "program": "our DFT code", "energy_above_hull_meV_per_atom": 52, "magnetic_order": "none"}, "notes_on_the_results": {"notes": ["The remaining notes are on the crystal's structure and ground state.", "Another structure of this formula, one from Alexandria in space group Cmcm too but with its atoms arranged differently, lies 13 meV per atom below the crystal."]}, "run_times": {"this_property": ["Our DFT code, r²SCAN single point with Bader charges (8 atoms, 576 k-points): 29 s on 4 vCPUs (Intel Xeon)."]}}